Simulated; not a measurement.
{"material": "amorphous Si₅₂Al₂₈Ge₂₀ oxide", "nominal_atomic_percent": {"Al": 9.79, "Ge": 6.99, "O": 65.03, "Si": 18.18}, "how_its_cells_were_made": "The learned potential PET-MAD-S 1.6 cooled 6 melts of about 101 atoms (starting temperature 4200 to 4400 K) at 92 to 97 K/ps, with its pressure corrected to DFT's, to 45% of their starting temperature, and then to 300 K in a few ps. VASP, in r²SCAN+rVV10 without spin, then relaxed each glass's atoms and volume at 0 K. Springs kept the hot anions from pairing. So fast a quench leaves more disorder than a real glass has, and the composition may really crystallise or unmix.", "cell": "Number 6 of 6. One cell's values scatter about the glass's.", "atoms_in_the_cell": {"Al": 10, "Ge": 7, "O": 65, "Si": 18}, "structure": {"method": "A learned potential's quench, last relaxed in r²SCAN+rVV10 by our DFT code.", "cubic_cell_side_angstrom": 11.283, "positions_angstrom": {"Al": [[2.52, 9.22, 8.19], [1.46, 7.73, 1.63], [5.92, 8.44, 9.17], [0.23, 3.73, 7.26], [11.19, 3.07, 10.85], [5.63, 8.32, 5.78], [10.51, 6.55, 2.61], [1.7, 9.68, 3.56], [6.69, 0.01, 4.95], [0.76, 7.05, 7.61]], "Ge": [[4.94, 1.38, 2.39], [10.87, 9.62, 1.12], [5.59, 10.08, 0.57], [1.46, 1.79, 8.72], [7.98, 10.78, 2.37], [2.78, 4.84, 6.36], [3.57, 6.21, 8.82]], "O": [[7.62, 0.82, 1.27], [1.22, 9.68, 1.83], [7.48, 5.68, 7.79], [4.36, 8.84, 0.83], [6.89, 9.59, 1.66], [3.13, 9.49, 9.78], [4.47, 7.32, 9.9], [3.09, 10.44, 4.14], [0.21, 9.73, 4.46], [7.78, 3.46, 6.39], [3.38, 5.72, 2.85], [9.68, 10.55, 1.86], [2.22, 7.96, 3.3], [2.25, 7.52, 0.14], [2.46, 7.4, 8.12], [2.01, 2.89, 7.57], [8.43, 3.26, 1.53], [3.53, 2.03, 3.17], [1.69, 2.61, 10.37], [2.48, 6.11, 5.22], [6.01, 2.7, 8.27], [10.36, 2.6, 3.34], [9.83, 4.59, 7.65], [1.38, 3.9, 3.38], [11.04, 2.1, 8.08], [5.52, 8.24, 7.51], [10.17, 1.74, 10.42], [0.52, 7.61, 6.0], [5.83, 2.75, 1.76], [9.92, 7.55, 4.02], [11.21, 4.33, 9.66], [10.84, 7.87, 1.44], [2.6, 4.1, 0.98], [1.43, 1.7, 4.63], [11.0, 3.67, 1.11], [2.73, 5.12, 9.88], [4.11, 5.26, 7.47], [11.19, 3.59, 5.59], [8.78, 5.87, 5.57], [9.62, 5.14, 2.77], [6.93, 2.55, 10.72], [7.15, 7.38, 9.77], [5.93, 0.66, 3.56], [3.31, 3.54, 5.35], [1.25, 5.24, 7.28], [0.93, 6.05, 2.12], [4.5, 7.6, 4.66], [6.9, 0.99, 6.34], [8.1, 10.68, 4.09], [4.72, 0.28, 1.03], [3.1, 9.99, 6.79], [8.78, 5.34, 10.0], [5.96, 9.88, 10.17], [0.72, 9.15, 8.25], [10.75, 6.79, 8.74], [3.82, 1.03, 5.7], [7.13, 7.86, 5.0], [1.39, 0.13, 9.13], [8.43, 1.82, 8.32], [10.08, 11.04, 8.66], [4.3, 3.05, 10.33], [5.39, 10.12, 5.48], [6.11, 4.88, 9.85], [9.41, 8.58, 6.08], [11.13, 9.81, 10.71]], "Si": [[10.8, 8.53, 5.22], [9.8, 1.33, 8.92], [2.09, 4.86, 2.33], [0.13, 10.29, 9.2], [7.23, 2.2, 7.29], [7.22, 2.35, 1.02], [10.14, 5.38, 9.13], [3.26, 6.86, 4.04], [7.34, 5.86, 9.4], [8.43, 4.87, 6.77], [9.83, 3.65, 2.2], [0.4, 2.92, 4.24], [2.91, 3.77, 10.72], [5.84, 3.27, 9.78], [3.03, 2.06, 4.73], [3.82, 10.69, 5.55], [3.48, 8.36, 10.86], [8.62, 7.44, 5.2]]}}, "density": {"method": "The volume that VASP's r²SCAN+rVV10 gave after the learned potential's quench.", "known_error": "It was 4% from the measured density (root mean square) in 45 oxide glasses and dense films.", "g_per_cm3": 2.69}, "thermal_conductivity": {"method": "Calculated by the harmonic theory of Allen and Feldman, in r²SCAN+rVV10 without spin, by our plane-wave PAW DFT code. That relaxed the cell's atoms again at its volume, to 0.003 eV/Å, and found its force constants by perturbation theory, at 500 eV and Γ. They were interpolated to 4×4×4 wavevectors, with the long-ranged forces of the Born charges. A mode's diffusivity sums its couplings to the others by the heat flux, and we gave that sum's delta function a Gaussian's standard deviation of 1.4 meV, which is four spacings of the lower half of the modes. The modes have Bose–Einstein statistics, and the structure is frozen at every temperature. Anharmonicity, the long free paths of sound waves, any electrons' heat and a film's interfaces are left out.", "known_error": "It usually reads low, and it failed its check on films. For about 55 bulk oxide glasses at room temperature, it gave a median 0.8 of the measured value, and 0.65 to 1.1 for eight in ten. About a quarter of those were measured as diffusivities, which we multiplied by our own heat capacities. For 19 oxide and nitride films the median was 0.8 too, but that range was 0.5 to 1.6, and it predicted the changes between one laboratory's films no better than assuming none. In–Zn and In–Ga–Zn oxides read 0.45 to 0.75, and no oxide of Hf or Zr could be checked. Other temperatures are nearly unchecked, and the cold values can be much lower still, as Si₃N₄'s was at 100 K.", "at_300_k_w_per_m_k": 0.778, "along_x_y_and_z_at_300_k_w_per_m_k": [0.767, 0.702, 0.866], "by_temperature_w_per_m_k": {"100 K": 0.395, "150 K": 0.548, "200 K": 0.651, "250 K": 0.724, "300 K": 0.778, "400 K": 0.851, "500 K": 0.896, "600 K": 0.925}}, "dielectric_response": {"method": "Perturbation theory in r²SCAN+rVV10 by our DFT code, on a shifted 2×2×2 mesh, with the ions' part from the harmonic modes at Γ. One soft mode can dominate that part in a cell.", "known_error": "These weren't themselves checked against measurements. In 356 oxide cells both constants were a median 2% above those of a method in VASP, whose static constant erred by about 25% against measured oxides. That one was 1.6 to 1.8 times too high for five of nine films with much La or Zr, and only 0.4 to 0.6 of the four highest measured constants, those of Nb₂O₅, SrTa₂O₆, LaLuO₃ and a bismuth borate.", "electronic_dielectric_constant": 2.36, "static_dielectric_constant": 5.18, "mean_born_charges_e": {"Al": 2.69, "Ge": 3.21, "O": -1.64, "Si": 3.18}}, "run_times": ["r²SCAN+rVV10 relaxation, perturbation theory with a field and Allen–Feldman sums in our DFT code (100 atoms): 679 s on 16 vCPUs (AMD EPYC)."]}